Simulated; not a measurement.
{"material": "amorphous SiO₂/largely crystalline HfO₂ with an oxide layer of 75% Li and 25% Al", "family": "dipole layers between amorphous silica and largely crystalline hafnia", "design": {"dopant": "Al", "codopant": "Li", "share": 75}, "added_cations_1e14_per_cm2": {"Al": 1.81, "Li": 5.44}, "method": "Learned potentials made this structure. NEP89 quenched the two films, and PET-MAD relaxed them, and then, with every mass set to 25 u, melted the middle of the stack at 5000 K, held it at 3200 K for 4.5 ps, cooled it to 1400 K in 9 ps and then to 100 K, and relaxed it. r²SCAN at 500 eV (PAW, Γ point, dipole correction) then relaxed it for up to 12 steps, towards 0.12 eV/Å. Atoms tagged 0 stayed where the potentials put them, and those tagged 2 moved as one body. The undoped stacks' and crystalline oxides' values were calculated beforehand in the DFT code, with the same PAW files. A threshold shift is the vacuum step of a blank, which is the same stack with a layer of HfO₂, less this stack's.", "check_against_measurements": "This method missed its check: for six elements, differences between mean shifts were 0.32 V off, where 0.25 was allowed and predicting no change gives 0.44. That supports a large change's direction, and not its size. The other quantities are unchecked. Measured with Al alone, in other stacks: +40 mV for each 10¹⁴/cm² (Suarez-Segovia et al., IEEE Electron Device Letters), and +0.12 V for 0.56 nm of its oxide (Zheng et al., IEEE Transactions on Electron Devices, 2022). No measured shift was compared for Li.", "limits": "There is no silicon channel, gate metal or fixed charge, and the layer was put at the interface by hand. The potentials have no explicit long-range electrostatics. PET-MAD's energies favour large dipoles more than r²SCAN's do, so it probably exaggerates differences between layers. The slab's free faces can set its gap. The melt's height is fixed by an assumed volume for each oxide, which the added thickness mostly repeats.", "note": "This is one small glass. Its step scatters from glass to glass by 0.6 to 1.2 V, depending on the layer, so only the mean of many is a prediction. A state's shares are as the DFT code divides it among the atoms, and another division would give other shares.", "zero_of_the_shifts": "The blank only adds HfO₂ to HfO₂, which should shift nothing, yet its vacuum step lies 0.26 ± 0.05 V from that of the stack with no layer, for an unknown cause. So the zero of these shifts is unsure by about that much, and those from the blank were mostly more negative than the measured ones.", "threshold_shift_of_all_cells_V": {"mean": -0.633, "standard_error": 0.081, "cells": 126, "mean_from_the_stack_with_no_layer": -0.372}, "r2SCAN": {"vacuum_step_hafnia_less_silica_eV": -2.972, "slab_gap_eV": 2.912, "highest_filled_state_shares": {"O": 0.94, "Si": 0.03, "Hf": 0.0, "Li": 0.03, "Al": 0.0}, "lowest_empty_state_shares": {"O": 0.41, "Si": 0.0, "Hf": 0.59, "Li": 0.0, "Al": 0.0}, "threshold_shift_V": 1.881, "largest_force_left_eV_per_angstrom": 0.068, "dopants": {"Al": {"effective_coordination_number": 3.83, "oxygen_bond_angstrom": 1.771, "share_of_its_oxygens_on_Si": 1.0, "share_of_its_oxygens_on_Hf": 0.12}, "Li": {"effective_coordination_number": 3.87, "oxygen_bond_angstrom": 1.99, "share_of_its_oxygens_on_Si": 0.74, "share_of_its_oxygens_on_Hf": 0.78}}, "Si_O_Si_bridges": 35, "oxygens_on_one_Si": 26, "O_O_bonds": 0}, "structure_from_the_learned_potentials": {"cell_angstrom": [10.5, 10.5, 28.0], "elements": "O O O Si O O Si Si O O O O O O Si O O Si Si O O O Si O O Si Si Si Si O O O Si Si O O O O O O O O O Si O Si O O O O O O Si Si Si O Si O Si O Si O O Si O Si Si O O O O O O O Hf Hf O O O Hf O O O Hf O Hf Hf O O O O Hf O Hf O O Hf O Hf O Hf O O Hf O Hf O O O O O O Hf O O O O Hf Hf Hf O O O O O Hf O Hf O O O Hf Hf Hf O O Hf O Hf O O O O O Li Li Al O Li Al O Li O Li O O O Li", "tags": "01010100010011000111100111110000001010000111001100110011100000001111001121211112211112222111111121111222212212222111221122211112121121122122112111111111111111", "positions_angstrom": [[1.491, 1.993, 8.991], [1.482, 5.98, 12.176], [9.067, 2.102, 5.485], [3.461, 9.615, 11.458], [9.126, 8.83, 7.642], [2.758, 6.367, 14.508], [10.117, 4.784, 8.366], [3.852, 3.66, 6.654], [1.049, 8.034, 7.709], [4.212, 8.466, 10.556], [8.272, 7.332, 5.642], [5.706, 0.946, 8.212], [8.652, 10.075, 12.652], [0.254, 10.196, 9.047], [5.2, 6.271, 7.268], [8.322, 10.027, 5.447], [3.523, 3.583, 8.214], [1.022, 0.721, 10.018], [1.314, 5.871, 13.889], [6.92, 4.586, 11.061], [8.259, 8.036, 14.138], [2.605, 4.09, 5.741], [10.39, 8.672, 8.645], [3.677, 2.205, 10.497], [10.383, 1.44, 14.075], [7.447, 9.099, 13.222], [0.084, 0.676, 15.541], [7.092, 2.977, 11.314], [1.323, 4.971, 6.116], [8.034, 4.657, 5.838], [4.728, 7.453, 6.262], [4.507, 6.543, 8.716], [7.152, 0.854, 8.963], [3.943, 8.838, 6.558], [2.194, 7.07, 9.854], [4.949, 4.838, 6.564], [10.268, 5.053, 9.931], [9.481, 3.463, 7.662], [6.614, 1.457, 5.766], [8.233, 0.871, 7.744], [0.058, 4.29, 5.376], [7.344, 10.062, 9.841], [0.849, 4.396, 14.397], [3.526, 7.706, 9.277], [1.112, 4.947, 7.744], [1.286, 8.006, 6.097], [0.144, 1.204, 11.266], [2.359, 4.334, 10.403], [4.82, 10.1, 6.132], [6.773, 6.34, 7.529], [6.294, 9.869, 14.113], [10.126, 7.848, 10.036], [9.26, 3.594, 6.045], [5.319, 1.043, 6.621], [2.723, 3.017, 9.483], [4.737, 0.127, 11.588], [2.924, 5.025, 11.755], [9.29, 6.03, 7.727], [9.034, 8.709, 6.018], [0.013, 8.662, 5.368], [8.076, 6.075, 6.646], [2.578, 8.879, 5.708], [1.52, 6.485, 5.619], [8.101, 0.973, 6.121], [6.925, 8.162, 11.924], [2.092, 5.428, 17.851], [4.354, 1.701, 11.88], [7.205, 2.222, 9.874], [3.565, 8.89, 8.137], [4.25, 2.17, 6.225], [2.969, 4.054, 13.012], [8.304, 2.505, 12.261], [6.927, 5.387, 21.925], [5.918, 5.298, 16.071], [4.215, 5.624, 22.025], [3.185, 9.602, 17.793], [0.297, 7.021, 14.395], [1.699, 8.546, 17.128], [4.794, 3.342, 18.34], [4.332, 1.721, 22.064], [8.239, 0.272, 22.067], [9.654, 1.0, 16.863], [7.26, 4.172, 18.66], [7.594, 8.45, 18.306], [3.358, 3.173, 15.636], [6.997, 7.314, 21.239], [1.433, 3.58, 20.456], [5.294, 7.337, 22.458], [0.013, 3.504, 22.044], [7.379, 5.432, 13.541], [8.762, 5.901, 16.28], [6.263, 6.135, 12.106], [3.497, 5.568, 17.09], [3.882, 7.996, 14.404], [8.255, 1.489, 19.697], [0.707, 5.767, 17.071], [9.59, 9.094, 21.86], [9.432, 7.655, 17.976], [5.343, 5.266, 17.893], [7.132, 8.569, 16.385], [8.142, 2.017, 17.708], [8.056, 8.072, 22.632], [8.342, 6.197, 20.094], [9.205, 5.124, 21.619], [5.722, 1.97, 20.632], [3.396, 2.346, 17.412], [2.746, 2.13, 20.983], [4.925, 5.411, 20.21], [6.845, 10.364, 18.304], [2.361, 5.036, 21.462], [3.01, 0.013, 22.224], [8.514, 9.027, 20.15], [6.417, 3.892, 20.477], [1.995, 3.824, 18.416], [2.232, 6.501, 19.036], [2.199, 0.789, 18.463], [10.288, 6.784, 22.105], [4.205, 8.95, 21.694], [7.24, 6.529, 15.124], [6.088, 10.295, 16.11], [4.662, 3.671, 22.539], [5.523, 0.031, 22.185], [8.05, 3.311, 21.523], [9.488, 3.545, 17.566], [10.465, 9.568, 15.352], [9.05, 5.414, 18.231], [3.301, 9.388, 19.817], [9.416, 1.816, 21.402], [6.964, 1.574, 16.221], [0.237, 0.366, 22.012], [5.494, 7.083, 13.958], [2.068, 2.65, 14.208], [6.859, 0.131, 20.559], [0.102, 7.743, 16.331], [5.695, 2.536, 12.125], [2.908, 7.364, 21.92], [1.719, 0.234, 20.491], [4.391, 0.647, 17.067], [1.325, 6.841, 20.713], [5.83, 8.785, 20.291], [0.374, 1.858, 19.925], [0.022, 5.107, 19.93], [0.867, 8.81, 20.828], [4.318, 8.862, 16.166], [0.5, 1.96, 17.934], [8.482, 8.96, 10.689], [9.41, 1.215, 12.508], [2.249, 10.309, 10.666], [5.948, 9.354, 10.66], [0.693, 6.444, 10.434], [4.29, 5.851, 11.714], [9.959, 8.717, 13.69], [6.499, 6.845, 18.443], [10.05, 4.483, 15.78], [1.532, 1.392, 15.912], [3.088, 8.988, 12.904], [3.272, 1.534, 13.092], [4.076, 4.926, 15.224]]}, "structure_after_r2SCAN": {"cell_angstrom": [10.5, 10.5, 28.0], "elements": "O O O Si O O Si Si O O O O O O Si O O Si Si O O O Si O O Si Si Si Si O O O Si Si O O O O O O O O O Si O Si O O O O O O Si Si Si O Si O Si O Si O O Si O Si Si O O O O O O O Hf Hf O O O Hf O O O Hf O Hf Hf O O O O Hf O Hf O O Hf O Hf O Hf O O Hf O Hf O O O O O O Hf O O O O Hf Hf Hf O O O O O Hf O Hf O O O Hf Hf Hf O O Hf O Hf O O O O O Li Li Al O Li Al O Li O Li O O O Li", "tags": "01010100010011000111100111110000001010000111001100110011100000001111001121211112211112222111111121111222212212222111221122211112121121122122112111111111111111", "positions_angstrom": [[1.491, 1.993, 8.991], [1.463, 5.957, 12.073], [9.067, 2.102, 5.485], [3.445, 9.617, 11.434], [9.126, 8.83, 7.642], [2.688, 6.288, 14.394], [10.117, 4.784, 8.366], [3.852, 3.66, 6.654], [1.049, 8.034, 7.709], [4.201, 8.448, 10.562], [8.272, 7.332, 5.642], [5.706, 0.946, 8.212], [8.698, 10.093, 12.515], [0.232, 10.198, 9.056], [5.2, 6.271, 7.268], [8.322, 10.027, 5.447], [3.523, 3.583, 8.214], [1.024, 0.728, 9.992], [1.252, 5.826, 13.751], [6.852, 4.585, 10.949], [8.286, 8.055, 13.998], [2.605, 4.09, 5.741], [10.39, 8.672, 8.645], [3.699, 2.202, 10.456], [10.349, 1.474, 13.964], [7.488, 9.127, 13.082], [0.028, 0.664, 15.398], [7.063, 2.997, 11.275], [1.323, 4.971, 6.116], [8.034, 4.657, 5.838], [4.728, 7.453, 6.262], [4.507, 6.543, 8.716], [7.152, 0.854, 8.963], [3.943, 8.838, 6.558], [2.184, 7.065, 9.828], [4.949, 4.838, 6.564], [10.243, 5.045, 9.932], [9.481, 3.463, 7.662], [6.614, 1.457, 5.766], [8.233, 0.871, 7.744], [0.058, 4.29, 5.376], [7.337, 10.06, 9.83], [0.739, 4.359, 14.209], [3.519, 7.702, 9.266], [1.112, 4.947, 7.744], [1.286, 8.006, 6.097], [0.177, 1.267, 11.235], [2.318, 4.305, 10.35], [4.82, 10.1, 6.132], [6.773, 6.34, 7.529], [6.36, 9.934, 13.958], [10.115, 7.844, 10.029], [9.26, 3.594, 6.045], [5.319, 1.043, 6.621], [2.722, 2.999, 9.457], [4.728, 0.118, 11.562], [2.898, 5.005, 11.676], [9.29, 6.03, 7.727], [9.034, 8.709, 6.018], [0.013, 8.662, 5.368], [8.076, 6.075, 6.646], [2.578, 8.879, 5.708], [1.52, 6.485, 5.619], [8.101, 0.973, 6.121], [6.953, 8.186, 11.802], [2.02, 5.398, 17.606], [4.354, 1.696, 11.84], [7.204, 2.219, 9.859], [3.565, 8.89, 8.137], [4.25, 2.17, 6.225], [2.942, 4.036, 12.937], [8.291, 2.562, 12.22], [6.85, 5.342, 21.686], [5.849, 5.248, 15.8], [4.138, 5.579, 21.786], [3.128, 9.559, 17.561], [0.252, 7.006, 14.202], [1.684, 8.489, 16.822], [4.724, 3.288, 18.114], [4.255, 1.676, 21.826], [8.162, 0.227, 21.828], [9.558, 0.97, 16.684], [7.206, 4.106, 18.425], [7.516, 8.402, 18.072], [3.224, 3.169, 15.472], [6.92, 7.269, 21.0], [1.356, 3.535, 20.217], [5.217, 7.292, 22.219], [-0.064, 3.459, 21.805], [7.366, 5.521, 13.343], [8.697, 5.885, 16.057], [6.229, 6.181, 11.924], [3.44, 5.542, 16.879], [3.787, 7.92, 14.32], [8.17, 1.446, 19.471], [0.634, 5.747, 16.84], [9.513, 9.049, 21.621], [9.368, 7.624, 17.765], [5.28, 5.195, 17.616], [7.094, 8.553, 16.165], [8.06, 2.044, 17.506], [7.979, 8.027, 22.393], [8.266, 6.152, 19.855], [9.129, 5.078, 21.38], [5.646, 1.925, 20.393], [3.297, 2.295, 17.201], [2.669, 2.085, 20.744], [4.849, 5.366, 19.971], [6.739, 10.313, 18.085], [2.284, 4.991, 21.223], [2.933, -0.032, 21.985], [8.438, 8.982, 19.911], [6.34, 3.847, 20.238], [1.912, 3.804, 18.188], [2.144, 6.469, 18.8], [2.148, 0.744, 18.264], [10.212, 6.738, 21.866], [4.128, 8.906, 21.455], [7.172, 6.569, 14.941], [6.045, 10.303, 15.926], [4.586, 3.626, 22.3], [5.446, -0.014, 21.946], [7.974, 3.266, 21.284], [9.44, 3.528, 17.311], [10.416, 9.569, 15.162], [8.998, 5.391, 17.994], [3.226, 9.334, 19.592], [9.34, 1.771, 21.163], [6.871, 1.607, 16.049], [0.161, 0.321, 21.773], [5.431, 7.143, 13.782], [1.951, 2.618, 14.047], [6.782, 0.086, 20.32], [0.017, 7.724, 16.099], [5.69, 2.533, 12.109], [2.832, 7.319, 21.681], [1.642, 0.189, 20.252], [4.291, 0.616, 16.79], [1.248, 6.796, 20.474], [5.753, 8.74, 20.052], [0.29, 1.822, 19.683], [-0.059, 5.059, 19.7], [0.79, 8.765, 20.589], [4.339, 8.792, 16.034], [0.414, 2.005, 17.689], [8.471, 8.933, 10.619], [9.388, 1.254, 12.401], [2.244, 10.304, 10.63], [5.917, 9.377, 10.616], [0.676, 6.441, 10.389], [4.253, 5.836, 11.632], [9.987, 8.723, 13.465], [6.444, 6.777, 18.179], [9.867, 4.421, 15.502], [1.466, 1.371, 15.801], [3.031, 9.0, 12.877], [3.24, 1.524, 13.022], [4.031, 4.796, 14.898]]}, "run_times": ["melt and quench of 2 cells with the learned potential PET-MAD, 64 runs (158 atoms): 1,994 to 8,509 s each on 4 vCPUs (AMD EPYC, Intel Xeon).", "r²SCAN relaxation, 126 runs (158 atoms): 89 to 1,089 s each on 16 vCPUs (AMD EPYC, Intel Xeon).", "HSE06 single point, 4 runs (158 atoms): 384 to 628 s each on 16 vCPUs (AMD EPYC, Intel Xeon)."]}